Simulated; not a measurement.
{"formula": "MnFeRh6", "space_group": "P4/mmm", "property": "orbital make-up of the electronic states", "method": {"name": "r²SCAN, with Löwdin's projections of the states", "program": "our DFT code", "known_error": "In our tests on 61 crystals, our DFT code and VASP agreed within 0.05 eV on a centre and 1 point on a share nine times in ten, but another choice of orbitals often changes a share by 10 to 60% of itself, and typically moves a centre by 0.1 eV, or by 0.3 for an early metal's d and 0.7 for a metal's p."}, "notes": ["Our DFT code projects the states on free atoms' orbitals, made orthogonal by Löwdin's method, and our own script averages over energy, so counts and shares are approximate.", "A shell's centre is the mean energy of the middle 80% of its filled states, over all its element's atoms, and its marks are the means around their 10% and 90% points. Its count includes its share of the bonds, so a formally empty shell has one too.", "Energies are from the Fermi level, and states are counted down to −12 eV. A shell may have gaps between its marks, so its centre is a mean and needn't be a level. Weight in a distant band can pull a mark far out, and the centre too.", "Densities of states are of both spins, and are converged to about 5%, except beside narrow peaks and in dips. Those at the Fermi level are averaged over about 0.1 eV, so beside a steep edge they take in its tail.", "The rest of the states lies in shells that aren't named, such as most elements' outer s, or in no orbital, as between the atoms. Most metals' empty p shells aren't projected on, so their neighbours' counts and shares take in part of that weight.", "The remaining notes are on the crystal's structure and ground state.", "r²SCAN puts the magnetic metals Cr, Fe and Co too low in energy beside many of their compounds, so one that has been made can seem unstable, most of all where that element is among its competing phases.", "r²SCAN can give a metal moments that are too large, or that the real one lacks, and can choose the wrong order."], "structure": {"cell": {"a": 3.786, "c": 7.584}, "sites": [["Mn", "1a", 0, 0, 0], ["Fe", "1b", 0, 0, 0.5], ["Rh", "1c", 0.5, 0.5, 0], ["Rh", "1d", 0.5, 0.5, 0.5], ["Rh", "4i", 0, 0.5, 0.253]], "relaxed_in": "r²SCAN", "starting_structure": "a calculated one from the Alexandria database"}, "values": {"filled_shells": {"Mn 3d": {"electrons_per_atom": 5.5, "centre_eV": -2.93, "lower_mark_eV": -5.0, "upper_mark_eV": -0.9}, "Fe 3d": {"electrons_per_atom": 6.4, "centre_eV": -3.6, "lower_mark_eV": -5.4, "upper_mark_eV": -1.0}, "Rh 4d": {"electrons_per_atom": 8.3, "centre_eV": -2.86, "lower_mark_eV": -5.2, "upper_mark_eV": -0.6}}, "states_at_the_fermi_level_per_eV_per_atom": 0.88, "mean_states_per_eV_per_atom_in_ranges_from_the_fermi_level": {"−1.5 to 0 eV": 1.39, "−0.3 to 0 eV": 1.01, "0 to 0.3 eV": 0.8, "0 to 1.5 eV": 0.92}, "shares_at_the_fermi_level_percent": {"Rh 4d": 78, "Mn 3d": 6, "Fe 3d": 5, "the rest": 11}, "states_at_the_fermi_level_per_eV_per_atom_of_its_element": {"Mn 3d": 0.44, "Fe 3d": 0.38, "Rh 4d": 0.91}}, "ground_state": {"method": "r²SCAN", "program": "our DFT code", "energy_above_hull_meV_per_atom": 20, "magnetic_order": "ferrimagnetic"}, "notes_on_the_results": {"notes": ["Within 1.5 eV of the Fermi level the density of states, per eV and atom and averaged over about 0.1 eV, is highest (1.71) at −1.35 eV. Within 1.5 eV of the Fermi level it is lowest (0.79) at +0.15 eV."]}, "run_times": {"this_property": ["Our DFT code, r²SCAN single point with density of states (8 atoms, 405 k-points, 2,601-point k-mesh for the density of states, spin-polarised): 19 s on 16 vCPUs (AMD EPYC)."]}}